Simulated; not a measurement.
{"formula": "W3Te2Se4", "space_group": "P-6m2", "property": "point defect", "of": {"defect": "Se on Te's site"}, "method": {"name": "r²SCAN+rVV10 supercell at one k-point, searched from several starting structures in PBEsol, corrected for its size, and set against HSE06's band edges", "program": "VASP 6.6.1, with our DFT code for the band edges and the permittivity, and pydefect 0.10.1 for the correction"}, "notes": ["Charges from +2 to −2 were calculated, in a supercell of 81 atoms whose images lie 10.1 Å apart. There, at one mean-value k-point, away from Γ, VASP relaxed 15 defect structures with PBEsol, and then, with r²SCAN+rVV10, the best at each charge that the defect held. A relaxation stops, often at its first step in the second functional, once it is predicted to gain under 4 meV more in the first or 8 meV in the second, and that gain is counted. One that runs out of steps may have up to 50 meV left. The size correction (after Kumagai and Oba) uses a static permittivity of 6.0 to 16.1 by axis.", "The remaining notes are on the crystal's structure and ground state.", "Without spin–orbit coupling, a narrow gap in r²SCAN+rVV10 of a compound of Sb, Te, Hg or Tl can be too wide as well as too narrow.", "With spin–orbit coupling a gap in r²SCAN+rVV10 is usually too narrow, so it needn't be nearer the real one than the gap without."], "caution": "Some of these results are doubtful; see the notes after them.", "values": {"host_band_gap_eV": 1.09, "stable_charges": [0], "transition_levels": [], "formation_energy_with_fermi_level_at_valence_band_top_eV": {"+1": 0.01, "0": -0.24}, "formation_energy_with_fermi_level_in_mid_gap_eV": -0.24, "growth_for_these_energies": {"favours_the_defect": "most", "chemical_potentials_from_elements_at_0_K_eV": {"Se": -0.75, "Te": 0.0}, "in_equilibrium_with": ["the phases into which the crystal would decompose, in its place", "solid WSe₂ from the Materials Project", "solid WTe₂ from the Materials Project"]}}, "structure": {"cell": {"a": 3.373, "c": 20.91}, "sites": [["W", "1a", 0, 0, 0], ["W", "2h", "1/3", "2/3", 0.3295], ["Te", "2h", "1/3", "2/3", 0.0893], ["Se", "2g", 0, 0, 0.251], ["Se", "2g", 0, 0, 0.4079]], "relaxed_in": "r²SCAN+rVV10", "starting_structure": "a calculated one from the Alexandria database"}, "ground_state": {"method": "r²SCAN+rVV10", "program": "our DFT code", "energy_above_hull_meV_per_atom": 50, "magnetic_order": "none"}, "notes_on_the_results": {"notes": ["Its formation energy is below zero at every Fermi level, so either the crystal takes up this defect in bulk, or a competing phase that would limit it isn't listed.", "Aligned by the mean electrostatic potential, HSE06's valence-band top lies 0.15 eV below r²SCAN+rVV10's, and its conduction-band bottom 0.14 eV above r²SCAN+rVV10's, whose gap is 0.80 eV with the supercell's settings. These values leave out spin–orbit coupling, which narrows the ground state's gap by 0.24 eV. Unless it is said below, a deep level stays put while those edges move, so its depth changes by that edge's shift.", "The defect is neutral at every Fermi level, with no level in the gap. No positive state was found to be stable in the gap (though the crossing (+1/0) lies only 0.24 eV inside the valence band).", "At a charge of 0, it has 3 W at 2.52 Å, where Te had 3 W at 2.70 Å.", "These energies put the crystal 50 meV per atom above its competing phases of other formulas, so it is taken as level with them, which narrows the chemical potentials' range or fixes them.", "At a charge of +1, where it isn't stable, the last carriers may be the band's own, which only so small a cell holds near the defect. An electron that might trap itself beside it wasn't sought. Only the nearest neighbours are listed, so longer bonds may be left out."], "on_the_method": {"known_error": "This sort of defect wasn't checked systematically, but donors' levels deeper than 0.1 eV were 0.4 eV from measured ones on average, and anion vacancies' 0.6 eV; formation energies were 0.5 eV off for Schottky and Frenkel pairs, nearly all in halides, and a like calculation of neutral oxygen vacancies was 0.8 eV off."}}, "run_times": {"this_property": ["Our DFT code, r²SCAN single point, 2 runs (9 atoms): 12 s (98 k-points) and 16 s (242 k-points) on 4 vCPUs (AMD EPYC).", "Our DFT code, r²SCAN single point with band energies, 2 runs (9 atoms, 98 k-points): 12 s (bands at 6 k-points) and 16 s (bands at 39 k-points) on 4 vCPUs (AMD EPYC).", "Our DFT code, HSE06 single point with band energies (9 atoms, 128 k-points, bands at 3 k-points): 1.8 min on 16 vCPUs (AMD EPYC).", "Our DFT code, r²SCAN single point with band energies (9 atoms, 162 k-points, bands at 4 k-points): 12 s on 4 vCPUs (AMD EPYC).", "Our DFT code, r²SCAN DFPT Γ-point phonons, permittivity and Born charges with their ground state (9 atoms, 242 k-points, further k-points of its own for the field's response): 75 s on 16 vCPUs (AMD EPYC).", "pydefect, finite-size charge corrections, 14 runs: 2 to 6 s each on 4 vCPUs (AMD EPYC), summing to 44 s.", "Its runs, timed or not, include those on the perfect crystal, and any on an element, but not those behind its hull of competing phases."]}}